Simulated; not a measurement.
{"formula": "WCl6", "space_group": "R-3", "property": "an error bar on a formation energy", "method": {"name": "BEEF-vdW's ensemble, starting from the crystal as relaxed in r²SCAN+rVV10", "program": "VASP 6.6.1", "settings": {"compare": "elements"}, "run_in": "BEEF-vdW", "as_run": ["Energies in BEEF-vdW, by VASP. Each spread is one standard deviation over its ensemble of functionals, with the structures and densities held.", "The crystal was relaxed again in BEEF-vdW, without spin, as its ground state had no moments, and its volume grew by 20.5%."], "by_quantity": ["formation energy: BEEF-vdW, with its ensemble's spread"], "in_general": "The crystal, its elements and competing phases are relaxed in BEEF-vdW, which has an ensemble of variants (Wellendorff et al., 2012). All variants are GGAs with the same dispersion, so their spread misses shared errors. Of our 124 nonmagnetic compounds, 65% had a measured enthalpy within one spread. BEEF-vdW's formation enthalpies averaged 0.18 eV per atom too shallow for insulators, 0.12 for carbides, nitrides and borides, and about right for intermetallics. VASP gives the energies, their parts, forces and stresses, and ASE makes the ensemble's members from the parts. Our own scripts step the structures to their minima, take differences between phases, and work out the members' spread and shares."}, "notes": ["Energies in BEEF-vdW, by VASP. Each spread is one standard deviation over its ensemble of functionals, with the structures and densities held.", "It wasn't set against any competing phase."], "caution": "Some of these results are doubtful; see the notes after them.", "values": {"formation_energy_in_BEEF-vdW_in_eV_per_atom": "-1.014 (relaxed again to an a axis 7% longer than its ground state's)", "spread_of_the_formation_energy_over_BEEF-vdW's_ensemble_in_eV_per_atom": "0.192 (relaxed again to an a axis 7% longer than its ground state's)"}, "structure": {"cell": {"a": 6.054, "c": 16.627}, "sites": [["W", "3a", 0, 0, 0], ["Cl", "18f", 0.0042, 0.3112, 0.0796]], "relaxed_in": "r²SCAN+rVV10", "starting_structure": "a measured one from the Crystallography Open Database"}, "notes_on_the_results": {"notes": ["The crystal was relaxed again in BEEF-vdW, without spin, as its ground state had no moments, and its volume grew by 20.5%.", "Formation energy: −1.014 eV per atom, with a spread of 0.192, from bcc W (space group Im-3m) and Cl₂ molecules.", "In BEEF-vdW the crystal relaxed again to an a axis 7% longer than its ground state's. So a difference from a value for the ground state's structure may be partly the structure's."], "on_the_method": {"uncertainty_of_the_calculation": {"formation energy": "0.19 eV per atom"}}}, "run_times": {"this_calculation": ["VASP, BEEF-vdW single point (7 atoms, 3×3×3 k-mesh, light settings): 16 s on 16 vCPUs (Intel Xeon).", "The learned potential PET-OMat, finite-difference Hessian to precondition DFT's relaxation, 3 runs (7 atoms): 10 to 12 s each on 4 vCPUs (AMD EPYC), summing to 33 s.", "VASP, BEEF-vdW relaxation, 3 runs (7 atoms): from 96 s (25 k-points, 3 steps) to 4.1 min (100 k-points, 3 steps) on 16 vCPUs, summing to 9.1 min.", "VASP, BEEF-vdW single point with its error ensemble, 3 runs: from 21 s (1 atom, 19×19×19 k-mesh) to 2.6 min (2 atoms, 1 k-point) on 16 vCPUs, summing to 4.5 min.", "Together these used 3.7 vCPU-hours."]}}